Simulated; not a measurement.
{"property": "core-level binding energies and their shifts (XPS)", "surface": "bare Ge(100), with buckled dimers (p(2×2))", "species": "N2H4 (hydrazine), adsorbed whole. 1 of its N is bonded to 1 Ge of the surface.", "structure_from": "r²SCAN+rVV10 in our DFT code relaxed it, after a search with a learned potential. It's the lowest structure found in which the adsorbate stays whole, and its reactions, which may lead lower, weren't searched for. In that functional it lies at -1.45 eV from the clean slab and the free adsorbate.", "series": ["Core levels after adsorption of N2H4 on the bare (100) faces of group IV, changing the crystal", "Core levels after adsorption of N2H4 on Ge(100), changing how the surface is ended"], "slab": "The slab was cut from the bulk crystal, with 7 atomic layers and an H-capped back. The lowest 2 layers and their H are held. Here its cell has 56 Ge, 20 H and 2 N in all, on 1.28 nm², which makes 0.78 of the added species per nm². The p(2×2) buckling stands in for the real face's closely related c(4×2).", "definition": "A binding energy is the energy that takes one electron out of that atom's core shell, with the other electrons relaxed and the nuclei held, as in the main line of an X-ray photoelectron spectrum (XPS). It counts from the clean face's vacuum level, with the substrate's own lines held where they are on the clean face, as spectra are aligned in practice. A measured spectrum counts from the sample's Fermi level, and so lies several eV lower, so it's the distances between the lines here, the substrate's included, that compare with one. A shift is this line less the other, so that a positive one is a higher binding energy. Its initial-state part is the change in the depth of the shell's Kohn–Sham level without a hole, and its final-state part is the rest, which is negative where the hole is better screened. Satellites, multiplets and vibrations are left out.", "method": "Plane-wave PAW DFT in VASP 6.6.1, in r²SCAN, HSE06 and PBEsol, all on that one structure, with a cutoff of 450 eV, real-space projectors, Gaussian smearing of 0.05 eV, a shifted 2×2 mesh, and the Coulomb kernel cut off across the vacuum. The PAW files are Ge_d, H and N_GW. Each energy is the difference of two self-consistent total energies, with and without the hole (ΔSCF). The hole is spherical and has no spin, and the rest of the core is frozen. The runs have no spin. The electron leaves the slab. Our own classical correction turns the thin slab, with a hole in every cell, into a thick solid with one hole. It treats the hole as a charge in a layered dielectric (after Komsa and Pasquarello, Phys. Rev. Lett. 110, 095505, 2013), whose permittivity is the slab's own answer to a field in r²SCAN. With a hole the bands' fillings are held, with few or no empty bands, so VASP's warnings of too few bands and of their order are expected. The energy is minimised until a step gains under 3 meV, or for at most 16 steps (twice, if those still gain over 30), in PBEsol from the ground state's orbitals, and then in each other functional from the last one's. That aims at the state which grows out of the ground state, though where the hole pulls an empty level down, electrons can drift into it. Ge's 3d shell is in the valence, so a hole in its 3p shell stands in for one in 3d. HSE06 took one point of that mesh, plus r²SCAN's change from there to the whole mesh. Charges are Bader's, from critic2, and count the hole's own. They're only a rough guide to a shift, since a hole makes its atom's basin swell, and the border between two atoms of one element moves easily. So a species' gain of Bader electrons overstates what the hole draws from the slab, most of all where its atom is bonded to the surface. A bond here is a distance within about 0.4 Å of the sum of two covalent radii.", "scale": "The calculation gives only differences, so each functional is made to match one measured line of each element, which no shift depends on: N 1s at 405.52 eV in NH3 gas (as given by Jana and Herbert, 2023); Ge 3d5/2 at 36.85 eV in GeH4 gas (our estimate from the unresolved doublet's 36.9 eV in Perry and Jolly, 1973, on a later calibration).", "known_errors": "Our lab check was on bare and ended faces of Si, Ge, diamond and SiC, small organic molecules on Si and Ge, and bare III–V faces. r²SCAN missed 31 measured shifts between two lines of one element in one sample by 0.12 eV on average, or 25% of their mean size (HSE06 by 0.12 eV and PBEsol by 0.14 eV), and by 0.6 at most, and had the right sign in 24 of the 25 of 0.2 eV or more. It missed 6 distances between lines of unlike elements by 0.17 eV on average, or 0.06% (HSE06 by 0.16 eV and PBEsol by 0.24 eV), and by 0.3 at most. In a change of those from one species or surface to another it missed by 0.23 eV, or 25% of the changes' mean size. That met our own marks. On the molecules by which we chose the PAW files, r²SCAN's shifts differed on average from those of all-electron PySCF, whose whole core relaxes, by 0.04 eV for N (1%; 8 molecules; 0.02 eV in the final-state part alone) and 0.04 eV for Ge (1%; 5 molecules; 0.10 eV in the final-state part alone). In tests on a few insulators and semiconductors, a line moved by 0.03 eV on average and 0.16 at most with the holes twice as far apart, at the same coverage (21 holes, in PBEsol); by 0.03 eV on average and 0.10 at most with a thicker slab (9 holes, in PBEsol); by 0.01 eV on average and 0.08 at most with a finer k-mesh (15 holes, in PBEsol); by 0.03 eV on average and 0.13 at most with a cutoff of 600 eV and exact projectors (9 holes, in r²SCAN). No shift of a surface species from a free molecule was checked against measurements, and such a one also has the error of the face's vacuum level. The lines are for this coverage, and include the field of the species in the other cells. In three PBEsol tests outside metals, a quarter of the coverage moved a line by 0.14 to 0.37 eV, or 14 to 27% of the species' change to the vacuum level. A line also depends on its structure: bonds 0.02 Å shorter moved one molecule's Hf 4f by 0.22 eV.", "substrate": {"about": "Its own lines are of a hole on one atom near the clean slab's middle, which is only 4 Å under its outermost atoms, moved by their initial-state shifts to the mean of that element's atoms there.", "binding_energy_eV": {"Ge 3d5/2": {"r²SCAN": 33.8, "HSE06": 33.82, "PBEsol": 33.82}}, "standard_deviation_of_those_atoms'_levels_in_r²SCAN_eV": {"Ge": 0.07}, "electronic_permittivity_in_the_slab's_middle_in_r²SCAN": 16.0, "change_of_the_vacuum_level_from_the_clean_face's_in_r²SCAN_eV": -0.46}, "lines": [{"line": "N 1s", "atom": "N1", "which_is": "N in N2H4, bonded to 2 H and N, and to Ge of the surface", "atoms_like_it_with_itself": 1, "bond_lengths_ang": {"H": [1.02, 1.02], "N": [1.45], "surface Ge": [2.09]}, "height_over_the_clean_face's_outermost_heavy_atom_ang": 1.3, "binding_energy_eV": {"r²SCAN": 406.48, "HSE06": 406.47, "PBEsol": 406.39}, "shifts": [{"from": "free N2H4's N bonded to 2 H and N", "eV": {"r²SCAN": 0.52, "HSE06": 0.48, "PBEsol": 0.39}, "initial-state_part_in_r²SCAN_eV": 3.54, "final-state_part_in_r²SCAN_eV": -3.02}], "in_r²SCAN": {"bader_charge_without_and_with_the_hole_e": [-0.89, -1.0], "species'_gain_of_bader_electrons_with_the_hole": 0.33, "correction_for_the_hole's_images_already_included_eV": 2.39}}, {"line": "N 1s", "atom": "N2", "which_is": "N in N2H4, bonded to 2 H and N", "atoms_like_it_with_itself": 1, "bond_lengths_ang": {"H": [1.02, 1.02], "N": [1.45]}, "height_over_the_clean_face's_outermost_heavy_atom_ang": 1.4, "doubt": "Its energy was slow to settle, probably as electrons drifted into a level that the hole pulls down. So every functional's value may include some or all of that transfer, and a measured line may be split, or lie higher. ", "binding_energy_eV": {"r²SCAN": 405.35, "HSE06": 405.42, "PBEsol": 405.21}, "shifts": [{"from": "free N2H4's N bonded to 2 H and N", "eV": {"r²SCAN": -0.61, "HSE06": -0.58, "PBEsol": -0.79}, "initial-state_part_in_r²SCAN_eV": 1.99, "final-state_part_in_r²SCAN_eV": -2.6}], "in_r²SCAN": {"bader_charge_without_and_with_the_hole_e": [-0.73, -0.91], "species'_gain_of_bader_electrons_with_the_hole": 0.33, "correction_for_the_hole's_images_already_included_eV": 2.39}}, {"line": "Ge 3d5/2", "atom": "Ge3", "which_is": "surface Ge bonded to 3 Ge, and to N of the species", "atoms_like_it_with_itself": 1, "bond_lengths_ang": {"Ge": [2.46, 2.47, 2.56], "species N": [2.09]}, "height_over_the_clean_face's_outermost_heavy_atom_ang": -0.7, "binding_energy_eV": {"r²SCAN": 34.16, "HSE06": 34.23, "PBEsol": 34.15}, "shifts": [{"from": "the substrate's own line", "eV": {"r²SCAN": 0.36, "HSE06": 0.41, "PBEsol": 0.33}, "initial-state_part_in_r²SCAN_eV": 0.2, "final-state_part_in_r²SCAN_eV": 0.16}], "in_r²SCAN": {"bader_charge_without_and_with_the_hole_e": [0.24, 0.04], "correction_for_the_hole's_images_already_included_eV": 2.18}}], "agreement_of_the_functionals": {"shifts_whose_sign_they_agree_on": 3, "shifts_whose_sign_they_disagree_on": 0, "their_mean_span": "0.14 eV, or 29% of the shifts' mean size"}, "clean_face's_top_atoms'_binding_energies_in_r²SCAN_eV": ["Ge bonded to 3 Ge, 0.0 Å deep: 33.29", "Ge bonded to 4 Ge, 1.6 Å deep: 33.65", "Ge bonded to 3 Ge, 0.8 Å deep: 33.86"], "structure": {"about": "In Å, with z along the outward normal. The atoms with lines are numbered, and the rest of the species and the slab's nearest atoms follow.", "cell_ang": [[11.313, 0.0, 0.0], [0.0, 11.313, 0.0], [0.0, 0.0, 22.0]], "atoms": ["N1 0.00 0.00 0.00", "N2 -1.05 0.99 0.16", "Ge3 0.59 -0.59 -1.91", "H 0.82 0.36 0.49", "H -0.30 -0.82 0.52", "H -1.85 0.63 -0.37", "H -0.74 1.81 -0.37", "Ge 1.52 1.46 -2.90", "Ge -1.47 -1.53 -2.90", "Ge 2.34 -2.35 -1.25", "Ge -3.34 3.34 -1.28", "Ge -0.07 -2.78 -4.47", "Ge 2.78 0.06 -4.47"]}, "run_times": ["the ground state of a slab in VASP, in PBEsol and then r²SCAN, with its answer to a field (78 atoms): 1,153 s on 16 vCPUs (Intel Xeon).", "the ground state of a slab in VASP, in PBEsol and then r²SCAN and then HSE06 (78 atoms): 2,573 s on 16 vCPUs (AMD EPYC).", "a core hole of a slab in VASP, in PBEsol and then r²SCAN, 3 runs (78 atoms): 526 to 651 s each on 16 vCPUs (AMD EPYC, Intel Xeon).", "a core hole of a slab in VASP, in PBEsol and then r²SCAN and then HSE06, 3 runs (78 atoms): 1,336 to 1,831 s each on 16 vCPUs (AMD EPYC, Intel Xeon)."]}